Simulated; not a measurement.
{"formula": "ZnCrIrO6", "space_group": "P4_2nm", "property": "band gap", "method": {"name": "HSE06, without phonons or spin–orbit coupling", "program": "dft", "known_error": "In our tests on 44 magnetic insulators of 3d metals, HSE06 missed the measured gap, mostly an edge of absorption, by 0.7 eV on average, and was usually too wide."}, "notes": ["Whether the gap is direct is judged in the zone of the magnetic cell, which is twice as large as the crystal's primitive cell and folds its bands.", "HSE06 with spin–orbit coupling isn't set up here for magnets.", "Spin–orbit coupling, which is left out, may change this gap.", "The remaining notes are on the crystal's structure and ground state.", "Without a U, r²SCAN can turn an insulating oxide or halide with moments into a metal.", "The magnetic orders were compared without spin–orbit coupling, which is strong on Ir, and can change which is lowest.", "r²SCAN can give a metal moments that are too large, or that the real one lacks, and can choose the wrong order."], "caution": "Some of these results are doubtful; see the notes after them.", "structure": {"cell": {"a": 4.518, "c": 8.999}, "sites": [["Zn", "2a", 0, 0, 0], ["Cr", "2a", 0, 0, 0.3303], ["Ir", "2a", 0, 0, 0.6675], ["O", "4c", 0.1858, 0.1858, 0.4971], ["O", "4c", 0.2072, 0.2072, 0.822], ["O", "4c", 0.2025, 0.2025, 0.1739]], "relaxed_in": "r²SCAN", "starting_structure": "a calculated one from the Alexandria database"}, "values": {"band_gap_eV": 0.29, "gap_type": "indirect", "least_direct_gap_eV": 0.57, "band_gap_with_spin_orbit_eV": null}, "ground_state": {"method": "r²SCAN", "program": "dft", "energy_above_hull_meV_per_atom": 135, "band_gap_eV": 0.0, "band_gap_with_spin_orbit_eV": 0.0, "magnetic_order": "antiferromagnetic"}, "notes_on_the_results": {"notes": ["HSE06 can hold up moments and open a false gap in a compound of a 4d or 5d metal that is really a metal, as many ruthenates and molybdates are.", "The remaining notes are on the crystal's structure and ground state.", "Spin–orbit coupling takes the ground state's density of states at the Fermi level from 0.12 to 0.20 per eV per atom."]}, "run_times": {"this_property": ["HSE06 single point with band energies, 2 runs (36 atoms, 75 k-points, spin-polarised): 4.3 min (bands at 9 k-points) and 5.3 min (bands at 5 k-points) on 32 vCPUs (AMD EPYC).", "PBEsol+U single point, 6 runs (36 atoms, 9 k-points, spin-polarised): 14 to 24 s each on 4 vCPUs (AMD EPYC), summing to 1.9 min.", "PBEsol+U search for the lowest filling of the orbitals (36 atoms, 9 k-points, spin-polarised, light settings): 46 s on 4 vCPUs (AMD EPYC).", "HSE06 single point with band energies (36 atoms, 75 k-points, bands at 9 k-points, spin-polarised): 17 min on 32 vCPUs (AMD EPYC).", "Together these used 14 vCPU-hours."]}}